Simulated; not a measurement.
{"formula": "Na2Ba4W2O11", "space_group": "Amm2", "property": "band gap", "method": {"name": "HSE06, without phonons or spin–orbit coupling, but for the values that name the coupling", "program": "dft"}, "notes": ["The change that spin–orbit coupling makes to the gap is from HSE06 made self-consistent with it.", "Coordinates of k are in the reciprocal axes of the conventional cell."], "values": {"band_gap_eV": 4.85, "gap_type": "indirect", "valence_top_at": "Γ", "conduction_bottom_at": "zone-boundary point k = (0, 0, 1)", "least_direct_gap_eV": 4.88, "least_direct_gap_at": "zone-boundary point k = (0.5, 0, 0)", "band_gap_with_spin_orbit_eV": 4.81, "least_direct_gap_with_spin_orbit_eV": 4.85}, "structure": {"cell": {"a": 8.541, "b": 8.299, "c": 8.398}, "sites": [["Na", "2a", 0, 0, 0], ["Na", "2b", 0.5, 0, 0.4676], ["Ba", "8f", 0.2222, 0.2465, 0.2555], ["W", "2a", 0, 0, 0.5058], ["W", "2b", 0.5, 0, 0.9895], ["O", "2a", 0, 0, 0.2735], ["O", "2a", 0, 0, 0.7309], ["O", "2b", 0.5, 0, 0.204], ["O", "4c", 0.2288, 0, 0.5069], ["O", "4c", 0.2775, 0, 0.9752], ["O", "4d", 0, 0.2301, 0.4987], ["O", "4e", 0.5, 0.2002, 0.8917]], "relaxed_in": "r²SCAN", "starting_structure": "a calculated one from the Materials Project"}, "ground_state": {"method": "r²SCAN", "program": "dft", "energy_above_hull_meV_per_atom": 0, "band_gap_eV": 3.81, "band_gap_with_spin_orbit_eV": 3.77, "magnetic_order": "none"}, "notes_on_the_results": {"on_the_method": {"known_error": "In our tests on 35 oxides of early transition metals to which it gave over 4 eV, HSE06's gap was always wider than the measured one, mostly an edge of absorption, by 1.0 eV on average."}}, "run_times": {"this_property": ["HSE06 single point with band energies, 2 runs (19 atoms): 10 s (16 k-points, bands at 1 k-point) and 21 s (32 k-points, bands at 2 k-points) on 16 vCPUs (AMD EPYC).", "HSE06+SOC single point with band energies (19 atoms, 16 k-points, bands at 1 k-point): 49 s on 32 vCPUs (AMD EPYC).", "Together these used 34 vCPU-minutes."]}}